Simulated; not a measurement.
{"material": "Pm-3m ZrRh₃(100) on Pm-3n Nb₃Sn(100)", "family": "joints between two conductors", "design": {"substrate": "Nb3Sn", "film": "ZrRh3", "fit": 1}, "method": "One abrupt interface between two stoichiometric slabs in vacuum, at 0 K, with the film strained to the substrate. Indices are on the axes of each space group's standard setting. Each crystal was relaxed beforehand in r²SCAN+rVV10 in VASP. The learned potential PET-MAD ranked its faces and endings, and with D3 chose the arrangement, and but for magnetic metals and some other magnets set the film's thinning and inner displacements and each slab's far face, which DFT holds as they are. r²SCAN+rVV10 in our DFT code (PAW, 480 eV, dipole correction) relaxed up to 6 Å on each side of the interface, and the same atoms of each slab alone, for up to three pairs of endings. The values are those of the pair with the highest work of separation less the cost of its two cuts, which is the potential's less what the bare slabs gain in DFT.", "check_against_measurements": {"summary": "The works were compared with published values for 30 pairs. The 6 pairs of solid elements, whose values rest on estimated surface energies, were 0.27 J/m² off (root mean square), but the 24 of a metal on a carbide, nitride or boride, mostly measured as liquid drops and then raised by 28% (the median by which the solid metals' calculated surface energies exceed their liquids' measured surface tensions), were 1.3 J/m² too high on average, and their differences hardly beat predicting none (1.15 against 1.26 J/m²). The work functions of 41 faces, nearly all of elements, were 0.31 eV off, and 0.11 eV too low on average. Works between other compounds, and the distance, are unchecked. About a fifth of the library was added after this comparison: most of its magnets, ordered alloys and semimetals, every crystal of over 24 atoms, and those with Pr, Nd or a noble gas.", "properties": {"work of separation": {"bar": "missed, with an error in a change of 1.18 J/m², against a bar of 0.45 and 1.44 for predicting no change", "least_change_taken_as_resolved": "1.45 J/m²"}, "contact potential": {"bar": "missed, with an error in a change of 0.41 eV, against a bar of 0.30 and 0.82 for predicting no change", "least_change_taken_as_resolved": "0.45 eV"}}}, "warnings": ["Nothing tests how far the two crystals would react in time, or whether this interface could be grown. Other faces, endings or oxygen contents can give very different values."], "substrate": {"formula": "Nb3Sn", "space_group": "Pm-3n", "lattice_lengths_A": [5.291, 5.291, 5.291], "face": "(100)", "cells_in_the_ending": 1, "outer_planes_before_relaxing": "Nb, Nb₂Sn at 1.3 Å, Nb at 2.6 Å", "on_the_relaxed_bare_face": "each element's outermost atom lies at a depth of 0.0 Å for Nb and 1.1 Å for Sn", "bare_work_function_eV": 3.7}, "film": {"formula": "ZrRh3", "space_group": "Pm-3m", "lattice_lengths_A": [3.922, 3.922, 3.922], "face": "(100)", "cells_in_the_ending": 1, "outer_planes_before_relaxing": "Rh₂, ZrRh at 2.0 Å", "on_the_relaxed_bare_face": "each element's outermost atom lies at a depth of 0.0 Å for Rh and 2.0 Å for Zr", "note": "The lattice lengths are the unstrained crystal's, and the bare levels the strained film's.", "bare_work_function_eV": 4.86}, "fit": "2 cells of ZrRh₃(100) on 1 of Nb₃Sn(100), with [01-1] along [010], in 28.0 Å² and 44 atoms; the film is strained by −4.6% and −4.6% in the plane and +4.8% along its normal", "values": {"work_of_separation_J_per_m2": 4.66, "shortest_distance_across_A": 2.45, "contact_potential_eV": 1.16}, "standard_errors": {"work_of_separation_J_per_m2": 0.02, "contact_potential_eV": 0.22, "shortest_distance_across_A": 0.08}, "definitions": {"work_of_separation_J_per_m2": "The energy to part the interface into two relaxed slabs, with the film still strained.", "shortest_distance_across_A": "The shortest distance between an atom of the substrate and one of the film.", "contact_potential_eV": "The film's work function less the substrate's, on the bare faces that join.", "standard_errors": "Rough allowances for tied endings, a field in a slab, charge in r²SCAN's bands or a semimetal's gap on the k-mesh. They aren't statistical, and leave out the method's own error."}, "search": ["the learned potential PET-MAD, with D3's dispersion, relaxed 32 placings of 4 pairs of endings, and has a work of separation of 5.36 J/m² for this one", "Nb₃Sn ends, before relaxing and in one cell of its face, in Nb, Nb₂Sn at 1.3 Å, Nb at 2.6 Å", "ZrRh₃ ends, before relaxing and in one cell of its face, in Rh₂, ZrRh at 2.0 Å"], "other_endings": ["in the same DFT with Nb₃Sn ending in Nb₂Sn, Nb at 1.3 Å, Nb₂Sn at 2.6 Å, which ranks 0.05 J/m² behind: contact potential +0.71 eV and work of separation 4.61 J/m², with a bare work function of 4.14 eV for Nb₃Sn and Rh–Sn nearest across (its joined cell's furthest atom, of Rh, moved 0.27 Å)", "in the same DFT with Nb₃Sn ending in Nb₂Sn, Nb at 1.3 Å, Nb₂Sn at 2.6 Å and ZrRh₃ ending in ZrRh, Rh₂ at 2.0 Å, which ranks 0.74 J/m² behind: contact potential +0.53 eV and work of separation 3.92 J/m², with a bare work function of 4.14 eV for Nb₃Sn, a bare work function of 4.67 eV for ZrRh₃ and Rh–Sn nearest across (its joined cell's furthest atom, of Zr, moved 0.31 Å)", "another pair of endings ties with the first, in this ranking or in the potential's alone, so its values could have come first"], "bonding": "shortest distance across 2.45 Å (Rh–Nb, the film's atom first); contacts within 1.17 times their covalent radii and 0.7 Å of both atoms' shortest: Rh–Nb 28.6 per nm² at 2.45–2.84 Å", "structure": {"cell_A": [[5.291, 0.0, 0.0], [0.0, 5.291, 0.0], [0.0, 0.0, 38.4]], "symbols": "Nb Nb Sn Nb Nb Nb Sn Nb Nb Nb Sn Nb Nb Nb Sn Nb Nb Nb Sn Nb Zr Rh Rh Rh Zr Rh Rh Rh Zr Rh Rh Rh Zr Rh Rh Rh Zr Rh Rh Rh Zr Rh Rh Rh", "substrate_atoms": 20, "positions_from_the_learned_potential_A": [[1.24, 5.28, 7.75], [4.04, 5.28, 7.76], [2.64, 2.64, 7.45], [5.29, 2.64, 8.78], [2.64, 1.32, 10.15], [2.64, 3.97, 10.14], [0.0, 5.29, 10.29], [5.29, 2.64, 11.5], [1.32, 0.0, 12.84], [3.97, 0.0, 12.84], [2.65, 2.65, 12.84], [5.29, 2.65, 14.15], [2.64, 1.33, 15.49], [2.64, 3.97, 15.49], [5.29, 0.0, 15.48], [0.0, 2.65, 16.69], [1.31, 0.0, 18.18], [3.99, 0.01, 18.19], [2.65, 2.65, 18.2], [0.01, 2.65, 19.24], [2.68, 0.01, 30.95], [2.68, 2.65, 30.95], [4.0, 3.97, 28.94], [1.35, 3.98, 28.94], [2.67, 0.01, 26.88], [2.67, 2.65, 26.89], [4.0, 3.97, 24.85], [1.34, 3.97, 24.85], [2.67, 0.01, 22.94], [2.67, 2.65, 22.78], [3.93, 4.03, 20.72], [1.41, 4.03, 20.7], [0.03, 2.65, 30.95], [0.03, 0.01, 30.95], [1.35, 1.33, 28.94], [4.0, 1.33, 28.94], [0.03, 2.65, 26.88], [0.03, 0.01, 26.89], [1.34, 1.33, 24.85], [4.0, 1.33, 24.85], [0.03, 2.65, 22.77], [0.03, 0.01, 22.75], [1.41, 1.27, 20.7], [3.93, 1.27, 20.72]], "relaxed_positions_A": [[1.24, 5.28, 7.75], [4.04, 5.28, 7.76], [2.64, 2.64, 7.45], [5.29, 2.64, 8.78], [2.64, 1.32, 10.15], [2.64, 3.97, 10.14], [0.0, 5.29, 10.29], [5.29, 2.64, 11.5], [1.32, 0.0, 12.84], [3.97, 0.0, 12.84], [2.65, 2.65, 12.84], [5.29, 2.65, 14.15], [2.65, 1.34, 15.46], [2.65, 3.96, 15.46], [5.29, 0.0, 15.5], [0.0, 2.65, 16.72], [1.32, 0.0, 18.19], [3.98, 0.0, 18.2], [2.65, 2.65, 18.13], [0.01, 2.65, 19.25], [2.67, 0.01, 31.0], [2.67, 2.65, 31.0], [3.99, 3.97, 28.99], [1.34, 3.97, 28.99], [2.66, 0.01, 26.93], [2.66, 2.65, 26.95], [4.0, 3.97, 24.89], [1.33, 3.97, 24.89], [2.66, 0.01, 22.98], [2.66, 2.65, 22.84], [3.92, 4.03, 20.74], [1.4, 4.03, 20.73], [0.02, 2.65, 31.0], [0.02, 0.01, 31.0], [1.34, 1.33, 28.99], [3.99, 1.33, 28.99], [0.02, 2.65, 26.93], [0.02, 0.0, 26.95], [1.33, 1.33, 24.89], [4.0, 1.33, 24.89], [0.02, 2.65, 22.78], [0.02, 0.01, 22.77], [1.4, 1.27, 20.73], [3.92, 1.27, 20.74]], "largest_force_eV_per_A": 0.018}, "run_times": ["structure search with the learned potential PET-MAD and D3 (44 atoms): 115 s on 16 vCPUs (AMD EPYC).", "r²SCAN+rVV10 relaxation of a slab in our DFT code, 7 runs (20 to 44 atoms): 41 to 109 s each on 16 vCPUs (AMD EPYC, Intel Xeon).", "r²SCAN+rVV10 single point of a slab in our DFT code, 7 runs (20 to 44 atoms): 15 to 81 s each on 16 vCPUs (AMD EPYC, Intel Xeon)."]}